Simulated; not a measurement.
{"reaction": "[Sn(OH)₆]²⁻ + H₄SiO₄ ⇌ [Sn(H₃SiO₄)(OH)₅]²⁻ + H₂O", "what": "Exchange of hydroxide, oxide or water for H₄SiO₄, to give Sn(IV) with 1 × silicate, at a net charge of −2", "ligand": {"name": "silicate", "as_a_neutral_molecule": "H₄SiO₄", "SMILES_without_its_movable_protons,_and_with_its_donors_numbered": "[O-:1][Si]([O-:2])([O-:3])[O-:4]"}, "about": "An equilibrium in water at 25 °C and infinite dilution, of the sort that decides what wet etches, cleans and polishes dissolve and keep in solution. A complex here has one central atom, and is given in its lowest form found, with whatever number of bound waters that has. Ions and ligands are crossed to fill series, so many of these species would really precipitate, polymerise or react further, or form too slowly to be seen, and none of that is considered.", "series": ["Exchange of hydroxide, oxide or water for H₄SiO₄, to give M(IV) with 1 × silicate, at a net charge of −2", "Exchange of hydroxide, oxide or water for L, with a charge of 0, to give Sn(IV) with 1 × L, at a net charge of −2", "Exchange of hydroxide, oxide or water for H₄SiO₄, to give Sn(IV) with n × silicate, at a net charge of −2", "Exchange of hydroxide, oxide or water for H₄SiO₄, to give Sn(IV) with 1 × silicate, at a net charge of q"], "method": {"solvent": "There are two models of the water, both inside a continuum. The fuller one gives each solute 12 explicit outer waters, beyond any that are bound to its centre. The other has no outer waters. The continuum has no hydrogen bonds, and hydrates small or highly charged ions too weakly, so without outer waters a reaction that neutralises charge is often too favourable by many powers of ten.", "structures": "The learned potential OrbMol-v2, with a cheap continuum and corrections from DFT, searched the number of bound waters, the donors, the protons' places, the shape and the conformation. The lowest forms were then relaxed in B3LYP-D4 by PySCF, in C-PCM water with SMD's radii, with def2-SVP on H to F, def2-TZVP on heavier atoms (less the main groups' f functions), and diffuse functions on N, chalcogens and halogens. They were ranked by their free energy in ωB97M-V, the main method, less 8 kJ/mol for each bound water, which is our estimate of its gain from outer waters. The lowest was given outer waters, as were any close second and any likely form with one or two more bound waters, which may last only among outer ones. The lowest of those was then taken, by that method and the potential's vibrations, or by DFT's own where those were in doubt. It's used in every method. The model with no outer waters uses the form from which that cluster was begun, which needn't be its own lowest. Except under its clusters, a species is described below as it is with no outer waters.", "outer_waters": "The learned potential searched about 250 arrangements of the outer waters on that form, and B3LYP-D4 relaxed the whole of the likeliest cluster in which the solute keeps its protons and ligands. Its vibrations are from one-sided differences of DFT's forces, less the potential's estimate of their anharmonic error. A solute X has the chemical potential of X(H₂O)₁₂, less that of (H₂O)₁₂ at a twelfth of the liquid's concentration. One minimum so stands for the liquid's many arrangements. Bound waters may come off as it relaxes, which leaves more than 12 outer ones, and those further ones are subtracted at water's own chemical potential. The solute's conformation isn't searched again among the waters, so it may keep an inner hydrogen bond that they would really open. A free ligand, or an ion with only water's ligands, usually has the mean of two or three independent searches. Any CCSD(T) value with outer waters is ωB97M-V's, plus what CCSD(T) changes in the reaction without them, in which each proton is for this counted as H₃O⁺ less H₂O. There is none if a species has another form among the waters.", "free_energies": "All methods share the terms for nuclear motion: a rigid rotor with B3LYP-D4's unscaled harmonic vibrations, from differences of its forces, with Grimme's free-rotor entropy for modes under about 100 cm⁻¹. Small imaginary wavenumbers, which waters' nearly free turns often give, count as real. The terms include the spin's multiplicity and the symmetry number, which for a complex and its clusters is that of its donors on the nearest ideal polyhedron, halved if it's chiral and its ligand isn't. A linear complex has the whole molecule's, if that is larger. Other forms, conformers and orbital degeneracy aren't counted. Solutes are at 1 mol/L, and water is the pure liquid.", "energies": "Final energies are single points by PySCF, in the def2-TZVPD basis with density fitting, in SMD's continuum of water at 25 °C, with SMD18's radii for Br and I and at least 2 Å for each metal. Elements past Kr have def2's scalar-relativistic core potentials, and there is no other relativity, no spin–orbit coupling and no counterpoise correction. The second continuum is C-PCM, with 1.2 times the van der Waals radii (1.32 Å for H, and at least 2.4 Å for metals) and no surface tensions. The values in a vacuum are on the same structures. There most ions with two or more negative charges don't bind their last electrons, which only the basis holds in. CCSD(T) is a composite estimate of its basis limit in a vacuum, with ωB97M-V's solvation energy added: Hartree–Fock in quadruple zeta, MP2's correlation extrapolated from triple and quadruple zeta (both by PySCF), and Psi4's DLPNO-CCSD(T) less its local MP2 in triple zeta, with its normal cut-offs, but for a tight one on pairs and looser ones on triples. The bases are jun-cc-pV(n+d)Z for H, B to F and Al to Cl, cc-pwCVnZ for the d block, and aug-cc-pwCVnZ less its highest diffuse shell for the heavier p block, with core potentials from Cu on. The d block's outer cores and the heavier p block's d shells are correlated, and other cores are frozen. On 14 small reactions of ours, the local approximation was 0.014 eV (0.6% of their mean size) from canonical CCSD(T) on average, and at most 0.04 eV (3%), and bound every complex a little too weakly. ωB97M-V was repeated in def2-QZVPPD, as a check of the basis. Psi4 repeated ωB97M-V as a second code, with PCMSolver's IEF-PCM on the same spheres, in the median of five tilings. It began from PySCF's orbitals in a small basis, and took from PySCF SMD's surface tensions and any core potentials' integrals.", "water": "With outer waters, a water molecule's chemical potential is the step from (H₂O)₁₂ to (H₂O)₁₃, by the means of about 16 searches of each. Without them, it's that of one molecule in the continuum, at 55.34 mol/L.", "properties": "Charges, spins and Wiberg's bond orders are of ωB97M-V's orbitals in SMD, in intrinsic atomic orbitals that are built on the free atoms' Hartree–Fock orbitals. The frontier levels are that calculation's too, where the lowest empty one is often a diffuse state, and the dipole is about the centre of mass.", "tests": "Of 464 species that were searched again with twice the starts, 13 came out over 14 kJ/mol lower with outer waters, which is 2.5 powers of ten in a constant, and 13 as much higher. The largest fall was 25 kJ/mol. Of 925 searches of outer waters on ions that had several, 1 ended over 25 kJ/mol above their middle one, or the lower of two. Such a stray is left out, but wouldn't be noticed in a complex with a ligand, which nearly always has only one. In 189 reactions with no outer waters, ωB97M-V/def2-QZVPPD was 2.9 kJ/mol from the main method on average (4.2% of their free energies' mean size). In 189 reactions with no outer waters, ωB97M-V by Psi4 was 0.9 kJ/mol from the main method on average (1.3% of their free energies' mean size).", "runs": "The runs below include those on rival forms, whose warnings needn't apply to the forms that are used."}, "results": [{"model": "with 12 outer waters", "equation": "[Sn(OH)₆]²⁻ + H₄SiO₄ ⇌ [Sn(H₃SiO₄)(OH)₅]²⁻ + H₂O", "known_error": "We found too few measured constants of this sort to check it. As a rough guide, this is the check of our binding constants. Against 553 binding constants that were measured, or follow from measured constants, ωB97M-V's values with 12 outer waters were 2.5 powers of ten off on average (50% of their mean size), with a mean error of +1.8.", "scatter": "Independent searches of one solute's outer waters scatter by about 6 kJ/mol, which here is a standard deviation of about 1.3 in the value.", "log₁₀ K of exchange": {"ωB97M-V": 4.7, "PBE0-D3(BJ)": 4.9, "r²SCAN-D4": 3.6, "CCSD(T)": 4.5}, "agreement": "The 4 methods agree in sign, and span 1.3, or 28% of ωB97M-V's value. They share the structures and the model of the water, whose errors aren't in that spread."}, {"model": "with no outer waters", "equation": "[Sn(OH)₆]²⁻ + H₄SiO₄ ⇌ [Sn(H₃SiO₄)(OH)₅]²⁻ + H₂O", "known_error": "We found too few measured constants of this sort to check it. As a rough guide, this is the check of our binding constants. Against 553 binding constants that were measured, or follow from measured constants, ωB97M-V's values with no outer waters were 9.3 powers of ten off on average (185% of their mean size), with a mean error of +9.3.", "log₁₀ K of exchange": {"ωB97M-V": 6.1, "PBE0-D3(BJ)": 6.5, "r²SCAN-D4": 6.7, "LC-ωPBE-D3(BJ)": 6.3, "CCSD(T)": 5.9}, "agreement": "The 5 methods agree in sign, and span 0.8, or 13% of ωB97M-V's value. They share the structures and the model of the water, whose errors aren't in that spread.", "in_another_continuum": {"ωB97M-V in C-PCM": 8.8}, "repeats": {"ωB97M-V": 6.06, "ωB97M-V/def2-QZVPPD": 5.92, "ωB97M-V by Psi4": 6.01}}], "free_energy's_parts_kJ_per_mol": {"ωB97M-V energy in a vacuum": -175.4, "ωB97M-V SMD solvation": 111.0, "B3LYP-D4 nuclear motion, with spin and symmetry": 29.8, "total with no outer waters": -34.6, "ωB97M-V change to the model with outer waters": 7.9, "total with 12 outer waters": -26.7}, "species": [{"species": "[Sn(OH)₆]²⁻", "spin": "singlet", "coordination_number": 6, "shape": "octahedral", "bonds_to_the_centre": [{"donor": "OH", "B3LYP-D4_lengths_Å": [2.088, 2.088, 2.088, 2.101, 2.101, 2.102], "ωB97M-V_bond_orders": [0.5, 0.5, 0.5, 0.49, 0.49, 0.49]}], "ωB97M-V_charges_e": {"Sn": 1.9, "OH, on average": -0.65}, "most_positive_proton": {"on": "O", "ωB97M-V_charge_e": 0.371, "B3LYP-D4_bond_length_Å": 0.969}, "ωB97M-V_levels_eV": {"highest filled": -9.989, "lowest empty": 0.61}, "ωB97M-V_dipole_D": 6.1, "ωB97M-V_SMD_solvation_energy_kJ_per_mol": -931.0, "CCSD_T1_diagnostic": 0.016, "B3LYP-D4_zero_point_energy_kJ_per_mol": 197.1, "B3LYP-D4_symmetric_stretch_of_the_bonds_to_the_centre_cm⁻¹": 502, "symmetry_number": 24, "searched": {"relaxations by the learned potential": 264, "constitutions ranked by DFT": 5, "forms that DFT began to relax": 5}, "its_clusters_with_outer_waters": [{"hydrogen_bonds_given_to_the_outer_waters": 6, "hydrogen_bonds_taken_from_them": 10, "ωB97M-V_charge_on_them_e": -0.72, "B3LYP-D4_bonds_to_the_centre_Å": {"OH": [2.075, 2.079, 2.095, 2.101, 2.102, 2.108]}, "ωB97M-V_chemical_potential_less_that_with_no_outer_waters_kJ_per_mol": -36.4}, {"hydrogen_bonds_given_to_the_outer_waters": 5, "hydrogen_bonds_taken_from_them": 10, "ωB97M-V_charge_on_them_e": -0.75, "B3LYP-D4_bonds_to_the_centre_Å": {"OH": [2.063, 2.078, 2.1, 2.107, 2.107, 2.112]}, "ωB97M-V_chemical_potential_less_that_with_no_outer_waters_kJ_per_mol": -35.8}, {"hydrogen_bonds_given_to_the_outer_waters": 6, "hydrogen_bonds_taken_from_them": 10, "ωB97M-V_charge_on_them_e": -0.72, "B3LYP-D4_bonds_to_the_centre_Å": {"OH": [2.079, 2.08, 2.092, 2.097, 2.098, 2.111]}, "ωB97M-V_chemical_potential_less_that_with_no_outer_waters_kJ_per_mol": -33.5}]}, {"species": "H₄SiO₄", "spin": "singlet", "the_ligands'_movable_protons_are_on": {"O": 4}, "most_positive_proton": {"on": "O", "ωB97M-V_charge_e": 0.428, "B3LYP-D4_bond_length_Å": 0.969}, "ωB97M-V_most_negative_donor's_charge_e": -0.92, "ωB97M-V_levels_eV": {"highest filled": -11.719, "lowest empty": 0.585}, "ωB97M-V_dipole_D": 0.04, "ωB97M-V_SMD_solvation_energy_kJ_per_mol": -61.8, "CCSD_T1_diagnostic": 0.011, "B3LYP-D4_zero_point_energy_kJ_per_mol": 146.7, "symmetry_number": 2, "searched": {"relaxations by the learned potential": 176, "constitutions ranked by DFT": 1, "forms that DFT began to relax": 5}, "its_clusters_with_outer_waters": [{"hydrogen_bonds_given_to_the_outer_waters": 4, "hydrogen_bonds_taken_from_them": 5, "ωB97M-V_charge_on_them_e": 0.13, "ωB97M-V_chemical_potential_less_that_with_no_outer_waters_kJ_per_mol": 3.9}, {"hydrogen_bonds_given_to_the_outer_waters": 4, "hydrogen_bonds_taken_from_them": 5, "ωB97M-V_charge_on_them_e": 0.13, "ωB97M-V_chemical_potential_less_that_with_no_outer_waters_kJ_per_mol": 3.7}, {"hydrogen_bonds_given_to_the_outer_waters": 4, "hydrogen_bonds_taken_from_them": 5, "ωB97M-V_charge_on_them_e": 0.12, "ωB97M-V_chemical_potential_less_that_with_no_outer_waters_kJ_per_mol": 6.5}]}, {"species": "[Sn(H₃SiO₄)(OH)₅]²⁻", "spin": "singlet", "coordination_number": 6, "shape": "octahedral", "opposite_each_other": ["O of H₃SiO₄ and OH", "OH and OH", "OH and OH"], "bonds_to_the_centre": [{"donor": "O of H₃SiO₄", "B3LYP-D4_lengths_Å": [2.105], "ωB97M-V_bond_orders": [0.45]}, {"donor": "OH", "B3LYP-D4_lengths_Å": [2.07, 2.08, 2.082, 2.112, 2.118], "ωB97M-V_bond_orders": [0.53, 0.52, 0.52, 0.47, 0.46]}], "ωB97M-V_charges_e": {"Sn": 1.91, "H₃SiO₄": -0.86, "OH, on average": -0.61}, "the_ligands'_movable_protons_are_on": {"O": 3}, "most_positive_proton": {"on": "O", "ωB97M-V_charge_e": 0.416, "B3LYP-D4_bond_length_Å": 0.968}, "ωB97M-V_levels_eV": {"highest filled": -10.027, "lowest empty": 0.532}, "ωB97M-V_dipole_D": 6.68, "ωB97M-V_SMD_solvation_energy_kJ_per_mol": -851.0, "CCSD_T1_diagnostic": 0.0145, "B3LYP-D4_zero_point_energy_kJ_per_mol": 294.3, "symmetry_number": 4, "searched": {"relaxations by the learned potential": 220, "constitutions ranked by DFT": 14, "forms that DFT began to relax": 7}, "B3LYP-D4_harmonic_wavenumbers_cm⁻¹": "51 95 110 124 139 158 164 175 179 191 200 205 211 222 229 245 263 288 310 320 343 389 394 401 426 467 476 485 508 759 772 778 780 794 802 809 832 845 868 904 959 1153 1200 3151 3218 3793 3797 3798 3799 3802 3818", "B3LYP-D4_atoms_Å": "Sn 0.000 0.000 0.000; O -1.613 -1.066 0.833; Si -2.719 -0.361 1.767; O -1.970 0.325 3.073; O -3.892 -1.374 2.328; O -3.569 0.766 0.911; O 1.195 -1.605 0.568; O -1.347 1.586 -0.363; O 1.587 0.995 -0.908; O 0.353 0.931 1.869; O -0.512 -0.842 -1.820; H -1.049 0.606 2.802; H -3.629 -2.037 2.982; H -2.903 1.235 0.335; H 2.069 -1.498 0.164; H -1.002 2.403 0.027; H 2.042 1.540 -0.248; H 1.105 0.490 2.294; H 0.090 -0.518 -2.506", "its_clusters_with_outer_waters": [{"hydrogen_bonds_given_to_the_outer_waters": 6, "hydrogen_bonds_taken_from_them": 11, "ωB97M-V_charge_on_them_e": -0.61, "B3LYP-D4_bonds_to_the_centre_Å": {"O of H₃SiO₄": [2.087], "OH": [2.069, 2.087, 2.092, 2.106, 2.107]}, "ωB97M-V_chemical_potential_less_that_with_no_outer_waters_kJ_per_mol": -31.6}], "the_first_cluster's_B3LYP-D4_atoms_Å": "Sn 0.000 0.000 0.000; O -1.297 -0.642 1.504; Si -2.480 0.097 2.326; O -1.972 0.451 3.858; O -3.822 -0.834 2.507; O -2.980 1.447 1.542; O 0.866 -1.899 0.017; O -0.836 1.933 0.078; O 1.290 0.604 -1.551; O 1.356 0.663 1.448; O -1.407 -0.558 -1.411; H -1.085 0.903 3.899; H -3.726 -1.691 2.997; H -2.257 1.782 0.934; H 1.478 -1.968 -0.742; H -1.113 2.178 -0.818; H 1.921 1.273 -1.230; H 1.844 -0.110 1.796; H -1.178 -0.208 -2.291; O -5.075 -1.725 0.147; H -4.319 -2.093 -0.364; H -4.666 -1.387 0.971; O 2.954 2.393 0.210; H 3.877 2.339 0.500; H 2.455 1.719 0.756; O -0.700 -4.089 -0.121; H -1.518 -3.740 -0.541; H -0.093 -3.300 -0.123; O -2.501 -1.428 5.858; H -2.282 -0.720 5.212; H -2.841 -2.146 5.288; O -3.321 -3.180 3.778; H -2.466 -3.340 3.289; H -3.891 -3.942 3.598; O 2.540 -1.615 -2.363; H 2.163 -0.723 -2.121; H 3.476 -1.565 -2.121; O -2.867 -2.722 -1.262; H -2.307 -1.890 -1.374; H -3.102 -3.000 -2.160; O 0.719 4.066 0.781; H 1.611 3.694 0.632; H 0.127 3.304 0.556; O 0.395 1.715 3.696; H 1.038 1.485 4.383; H 0.772 1.337 2.847; O 2.420 -1.952 2.197; H 1.869 -2.049 1.371; H 3.335 -2.071 1.902; O -0.979 -3.186 2.493; H -0.934 -3.694 1.651; H -1.016 -2.251 2.170; O -0.210 0.872 -3.744; H 0.438 0.849 -2.988; H 0.162 0.274 -4.409"}], "run_times": ["a search by a learned potential (OrbMol-v2, with a cheap continuum), with single points by B3LYP-D4 in C-PCM water in PySCF, 3 runs (3 to 13 atoms): 18 to 76 s each on 8 vCPUs (AMD EPYC).", "relaxation of the likeliest forms by B3LYP-D4 in C-PCM water, in PySCF, 2 runs (13 to 19 atoms): 133 to 467 s each on 8 vCPUs (AMD EPYC).", "a search by a learned potential (OrbMol-v2, with a cheap continuum), with single points and forces by B3LYP-D4 in C-PCM water in PySCF (13 atoms): 128 s on 8 vCPUs (AMD EPYC).", "relaxation of the likeliest forms by B3LYP-D4 in C-PCM water, in PySCF, 2 runs (3 to 9 atoms): 17 to 154 s each on 4 vCPUs (AMD EPYC).", "vibrations by B3LYP-D4 in C-PCM water, in PySCF, 2 runs (3 to 9 atoms): 5 to 172 s each on 4 vCPUs (AMD EPYC).", "def2-TZVPD single points in PySCF, in four functionals in SMD water, and in ωB97M-V also in C-PCM and a vacuum, 11 runs (3 to 19 atoms): 11 to 803 s each on 4 vCPUs (AMD EPYC, Intel Xeon).", "vibrations by B3LYP-D4 in C-PCM water, in PySCF, 2 runs (13 to 19 atoms): 118 to 516 s each on 16 vCPUs (AMD EPYC, Intel Xeon).", "a search of outer waters by a learned potential (OrbMol-v2, with a cheap continuum), 7 runs (45 to 55 atoms): 632 to 995 s each on 32 vCPUs (AMD EPYC, Intel Xeon).", "relaxation with outer waters by B3LYP-D4 in C-PCM water, in PySCF, 7 runs (45 to 55 atoms): 342 to 1,288 s each on 16 vCPUs (AMD EPYC).", "vibrations with outer waters by B3LYP-D4 in C-PCM water, in PySCF, 12 runs (45 to 55 atoms): 1,184 to 2,526 s each on 32 vCPUs (AMD EPYC, Intel Xeon).", "def2-TZVPD single points in PySCF, in three functionals in SMD water, 6 runs (45 to 49 atoms): 561 to 867 s each on 16 vCPUs (AMD EPYC, Intel Xeon).", "a search by a learned potential (OrbMol-v2, with a cheap continuum), with single points and forces by B3LYP-D4 in C-PCM water in PySCF (19 atoms): 265 s on 16 vCPUs (AMD EPYC).", "def2-TZVPD single points in PySCF, in three functionals in SMD water (55 atoms): 923 s on 32 vCPUs (Intel Xeon).", "ωB97M-V/def2-QZVPPD single point in SMD water, in PySCF, 3 runs (3 to 13 atoms): 8 to 142 s each on 4 vCPUs (AMD EPYC, Intel Xeon).", "ωB97M-V/def2-QZVPPD single point in SMD water, in PySCF (19 atoms): 302 s on 8 vCPUs (Intel Xeon)."]}